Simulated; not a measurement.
{"formula": "Gd2Be2GeO7", "space_group": "P-42_1m", "property": "infrared spectrum", "method": {"name": "r²SCAN, from the harmonic vibrations at Γ and the Born charges, with those charges from Berry phases, and with the electronic permittivity in HSE06", "program": "dft", "known_error": "In our tests of r²SCAN on 200 measured infrared and Raman lines of 41 crystals, half of the frequencies were within 1.6% and nine in ten within 7%, soft ones worst, but no intensity was compared with a measurement; none of those tests was on a magnet."}, "notes": ["In our tests HSE06's electronic permittivity was 5% below the measured one in MnO, and 7 to 25% below PBEsol+U's in four oxides.", "By symmetry, the optical modes are 10A1 + 7B1, seen in Raman spectra alone; 10B2 + 18E, seen in both Raman and infrared spectra; and 6A2, seen in neither.", "Only a few kinds of bond are examined in naming a mode's motion, so it may also stretch others.", "The magnetic order has less symmetry than the atoms, and the modes are averaged over its domains, so any splitting that it causes is left out.", "The lines are at their harmonic, transverse frequencies. Stability away from Γ wasn't calculated. Intensities are areas, averaged over directions and for a mole of the formula as it's written. A relative one has the largest as 100, and is null where symmetry forbids the line. Brackets give the direction of the field that is absorbed. Only the main shares of the kinetic energy are given.", "The remaining notes are on the crystal's structure and ground state.", "The gap in r²SCAN is typically 20 to 30% too narrow, by our tests.", "r²SCAN can choose the wrong magnetic order, or give one to a crystal that really has none."], "caution": "Some of these results are doubtful; see the notes after them.", "values": {"infrared_active_lines": 28, "strongest_line_cm-1": 902, "its_intensity_km_per_mol": 1329, "total_intensity_km_per_mol": 9067, "highest_polar_longitudinal_frequency_cm-1": 1019, "lines": [{"frequency_cm-1": 91, "symmetry": "E (⊥ c)", "relative_intensity": 3, "raman_active": true, "kinetic_energy": "Gd 84%"}, {"frequency_cm-1": 91, "symmetry": "B1", "relative_intensity": null, "raman_active": true, "kinetic_energy": "Gd 94%"}, {"frequency_cm-1": 108, "symmetry": "A1", "relative_intensity": null, "raman_active": true, "kinetic_energy": "Gd 99%"}, {"frequency_cm-1": 118, "symmetry": "A2", "relative_intensity": null, "raman_active": false, "kinetic_energy": "Gd 88%"}, {"frequency_cm-1": 129, "symmetry": "E (⊥ c)", "relative_intensity": 4, "raman_active": true, "kinetic_energy": "Gd 73%, Ge 16%"}, {"frequency_cm-1": 152, "symmetry": "A1", "relative_intensity": null, "raman_active": true, "kinetic_energy": "Gd 90%"}, {"frequency_cm-1": 168, "symmetry": "E (⊥ c)", "relative_intensity": 29, "raman_active": true, "kinetic_energy": "Gd 43%, Ge 27%, O 25%"}, {"frequency_cm-1": 180, "symmetry": "B1", "relative_intensity": null, "raman_active": true, "kinetic_energy": "Ge 67%, O 27%"}, {"frequency_cm-1": 189, "symmetry": "B2 (∥ c)", "relative_intensity": 12, "raman_active": true, "kinetic_energy": "Gd 67%, O 17%, Ge 15%"}, {"frequency_cm-1": 197, "symmetry": "E (⊥ c)", "relative_intensity": 2, "raman_active": true, "kinetic_energy": "Ge 43%, O 31%, Gd 24%"}, {"frequency_cm-1": 212, "symmetry": "B2 (∥ c)", "relative_intensity": 6, "raman_active": true, "kinetic_energy": "Gd 58%, Ge 27%, O 15%"}, {"frequency_cm-1": 247, "symmetry": "E (⊥ c)", "relative_intensity": 75, "raman_active": true, "kinetic_energy": "O 78%"}, {"frequency_cm-1": 249, "symmetry": "A2", "relative_intensity": null, "raman_active": false, "kinetic_energy": "O 80%"}, {"frequency_cm-1": 257, "symmetry": "B1", "relative_intensity": null, "raman_active": true, "kinetic_energy": "O 94%"}, {"frequency_cm-1": 273, "symmetry": "E (⊥ c)", "relative_intensity": 0, "raman_active": true, "kinetic_energy": "O 95%"}, {"frequency_cm-1": 283, "symmetry": "A1", "relative_intensity": null, "raman_active": true, "kinetic_energy": "O 86%"}, {"frequency_cm-1": 293, "symmetry": "A2", "relative_intensity": null, "raman_active": false, "kinetic_energy": "O 98%"}, {"frequency_cm-1": 293, "symmetry": "E (⊥ c)", "relative_intensity": 17, "raman_active": true, "kinetic_energy": "O 81%"}, {"frequency_cm-1": 305, "symmetry": "B2 (∥ c)", "relative_intensity": 43, "raman_active": true, "kinetic_energy": "O 57%, Ge 24%"}, {"frequency_cm-1": 308, "symmetry": "A1", "relative_intensity": null, "raman_active": true, "kinetic_energy": "O 90%"}, {"frequency_cm-1": 318, "symmetry": "E (⊥ c)", "relative_intensity": 0, "raman_active": true, "kinetic_energy": "O 74%, Ge 23%"}, {"frequency_cm-1": 337, "symmetry": "A1", "relative_intensity": null, "raman_active": true, "kinetic_energy": "O 94%"}, {"frequency_cm-1": 344, "symmetry": "B1", "relative_intensity": null, "raman_active": true, "kinetic_energy": "O 93%"}, {"frequency_cm-1": 349, "symmetry": "E (⊥ c)", "relative_intensity": 36, "raman_active": true, "kinetic_energy": "O 86%"}, {"frequency_cm-1": 377, "symmetry": "B2 (∥ c)", "relative_intensity": 6, "raman_active": true, "kinetic_energy": "O 94%"}, {"frequency_cm-1": 386, "symmetry": "E (⊥ c)", "relative_intensity": 9, "raman_active": true, "kinetic_energy": "O 86%"}, {"frequency_cm-1": 438, "symmetry": "B2 (∥ c)", "relative_intensity": 0, "raman_active": true, "kinetic_energy": "O 87%"}, {"frequency_cm-1": 452, "symmetry": "A2", "relative_intensity": null, "raman_active": false, "kinetic_energy": "O 99%"}, {"frequency_cm-1": 462, "symmetry": "B1", "relative_intensity": null, "raman_active": true, "kinetic_energy": "O 91%"}, {"frequency_cm-1": 466, "symmetry": "E (⊥ c)", "relative_intensity": 10, "raman_active": true, "kinetic_energy": "O 83%"}, {"frequency_cm-1": 471, "symmetry": "A1", "relative_intensity": null, "raman_active": true, "kinetic_energy": "O 99%"}, {"frequency_cm-1": 484, "symmetry": "B2 (∥ c)", "relative_intensity": 2, "raman_active": true, "kinetic_energy": "O 92%"}, {"frequency_cm-1": 512, "symmetry": "E (⊥ c)", "relative_intensity": 2, "raman_active": true, "kinetic_energy": "O 78%, Be 17%"}, {"frequency_cm-1": 568, "symmetry": "E (⊥ c)", "relative_intensity": 89, "raman_active": true, "kinetic_energy": "O 55%, Be 45%"}, {"frequency_cm-1": 593, "symmetry": "B1", "relative_intensity": null, "raman_active": true, "kinetic_energy": "Be 89%", "motion": "stretches Be–O"}, {"frequency_cm-1": 617, "symmetry": "A2", "relative_intensity": null, "raman_active": false, "kinetic_energy": "Be 72%, O 27%"}, {"frequency_cm-1": 619, "symmetry": "B2 (∥ c)", "relative_intensity": 2, "raman_active": true, "kinetic_energy": "O 97%"}, {"frequency_cm-1": 624, "symmetry": "A1", "relative_intensity": null, "raman_active": true, "kinetic_energy": "O 94%"}, {"frequency_cm-1": 651, "symmetry": "E (⊥ c)", "relative_intensity": 40, "raman_active": true, "kinetic_energy": "Be 64%, O 33%", "motion": "stretches Be–O"}, {"frequency_cm-1": 737, "symmetry": "A1", "relative_intensity": null, "raman_active": true, "kinetic_energy": "Be 75%, O 25%", "motion": "stretches Be–O"}, {"frequency_cm-1": 758, "symmetry": "E (⊥ c)", "relative_intensity": 59, "raman_active": true, "kinetic_energy": "O 60%, Be 35%", "motion": "stretches Be–O"}, {"frequency_cm-1": 763, "symmetry": "E (⊥ c)", "relative_intensity": 31, "raman_active": true, "kinetic_energy": "O 79%"}, {"frequency_cm-1": 764, "symmetry": "B1", "relative_intensity": null, "raman_active": true, "kinetic_energy": "O 85%"}, {"frequency_cm-1": 771, "symmetry": "B2 (∥ c)", "relative_intensity": 54, "raman_active": true, "kinetic_energy": "Be 81%, O 18%", "motion": "stretches Be–O"}, {"frequency_cm-1": 812, "symmetry": "B2 (∥ c)", "relative_intensity": 13, "raman_active": true, "kinetic_energy": "O 85%"}, {"frequency_cm-1": 826, "symmetry": "E (⊥ c)", "relative_intensity": 4, "raman_active": true, "kinetic_energy": "O 63%, Be 28%"}, {"frequency_cm-1": 840, "symmetry": "A2", "relative_intensity": null, "raman_active": false, "kinetic_energy": "O 84%, Be 16%"}, {"frequency_cm-1": 841, "symmetry": "A1", "relative_intensity": null, "raman_active": true, "kinetic_energy": "O 82%, Be 18%", "motion": "stretches Be–O"}, {"frequency_cm-1": 891, "symmetry": "A1", "relative_intensity": null, "raman_active": true, "kinetic_energy": "Be 80%, O 20%", "motion": "stretches Be–O"}, {"frequency_cm-1": 902, "symmetry": "B2 (∥ c)", "relative_intensity": 100, "raman_active": true, "kinetic_energy": "Be 84%", "motion": "stretches Be–O"}, {"frequency_cm-1": 966, "symmetry": "E (⊥ c)", "relative_intensity": 34, "raman_active": true, "kinetic_energy": "O 50%, Be 48%", "motion": "stretches Be–O"}]}, "structure": {"cell": {"a": 7.464, "c": 4.826}, "sites": [["Gd", "4e", 0.1588, 0.6588, 0.4957], ["Be", "4e", 0.3653, 0.8653, 0.0451], ["Ge", "2a", 0, 0, 0], ["O", "2c", 0, 0.5, 0.8203], ["O", "4e", 0.3577, 0.8577, 0.7181], ["O", "8f", 0.08, 0.1719, 0.7889]], "relaxed_in": "r²SCAN", "starting_structure": "a measured one from the Crystallography Open Database"}, "ground_state": {"method": "r²SCAN", "program": "dft", "energy_above_hull_meV_per_atom": 0, "magnetic_order": "antiferromagnetic", "kind_of_order_is_decided_in_this_method": false}, "notes_on_the_results": {"notes": ["The second strongest line, at 568 cm⁻¹, is 89% as strong as the strongest, so a small error could make them change places.", "The Born charges, as means over directions and each element's atoms, are 3.85 for Gd, 1.83 for Be, 3.44 for Ge and −2.11 for O. A line's dipole needn't follow from the mean Born charges, since their principal values run from −2.50 to −1.69 for O.", "The remaining notes are on the crystal's structure and ground state.", "The magnetic order is undecided, since the lowest states are too close to rank with confidence."]}, "run_times": {"this_property": ["r²SCAN finite-difference Γ-point phonons with their ground state (24 atoms, 45 k-points, spin-polarised): 14 min on 16 vCPUs (AMD EPYC).", "r²SCAN single point with Berry-phase polarisation, 37 runs (24 atoms, 45 k-points, spin-polarised): 12 to 29 s each on 16 vCPUs, summing to 12 min.", "HSE06 single point (24 atoms, 8 k-points, spin-polarised): 48 s on 16 vCPUs (Intel Xeon).", "HSE06 DFPT permittivity and Born charges with their ground state (24 atoms, 8 k-points, further k-points of its own for the field's response, spin-polarised): 8.0 min on 16 vCPUs (AMD EPYC).", "Together these used 9.1 vCPU-hours."]}}